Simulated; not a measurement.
{"formula": "CaCo4As2", "space_group": "P4_2/mnm", "property": "electric field gradients and quadrupole couplings", "method": {"name": "r²SCAN", "program": "dft", "known_error": "In our tests on 74 crystals, none a known magnet or with a U, 83 quadrupole couplings lay typically 10% from the measured ones, but small ones can be far off, and in four salts with nearly degenerate d orbitals Fe's Mössbauer splittings were mostly 1.6 to 3 times too large."}, "notes": ["The gradients are for atoms at rest. Vzz is the tensor's principal value of largest size. A coupling is the size of eQVzz/h, for the isotope's tabulated quadrupole moment Q (Stone, IAEA, INDC(NDS)-0833, 2021).", "The gradients are those of the magnetic state, whose order, uneven filling of the orbitals or slight distortion can give a site a gradient or an asymmetry that the structure's symmetry forbids. Where it makes a site's atoms differ, the largest is given. An NQR line leaves out the hyperfine field of that order, which would split it.", "The remaining notes are on the crystal's structure and ground state.", "r²SCAN puts the magnetic metals Cr, Fe and Co too low in energy beside many of their compounds, so one that has been made can seem unstable, most of all where that element is among its competing phases.", "r²SCAN can give a metal moments that are too large, or that the real one lacks, and can choose the wrong order."], "caution": "Some of these results are doubtful; see the notes after them.", "structure": {"cell": {"a": 7.248, "c": 3.816}, "sites": [["Ca", "2a", 0, 0, 0], ["Co", "8i", 0.1449, 0.5844, 0], ["As", "4f", 0.2829, 0.2829, 0]], "relaxed_in": "r²SCAN", "starting_structure": "a calculated one from the Alexandria database"}, "values": {"sites": {"Ca": {"Vzz_1e21_V_per_m2": -1.08, "asymmetry": 0.34, "isotope": "43Ca", "quadrupole_coupling_size_MHz": 1.07, "highest_NQR_line_MHz": 0.226}, "Co": {"Vzz_1e21_V_per_m2": 2.8, "asymmetry": 0.21, "isotope": "59Co", "quadrupole_coupling_size_MHz": 28.4, "highest_NQR_line_MHz": 6.07}, "As": {"Vzz_1e21_V_per_m2": -7.26, "asymmetry": 0.91, "Vzz_axis": "at right angles to c", "isotope": "75As", "quadrupole_coupling_size_MHz": 54.6, "highest_NQR_line_MHz": 30.8}}}, "ground_state": {"method": "r²SCAN", "program": "dft", "energy_above_hull_meV_per_atom": 99, "magnetic_order": "ferromagnetic"}, "notes_on_the_results": {"notes": ["By Löwdin's projections, As's p orbital along the axis of Vzz holds 1.42 electrons, and the two across it 1.32 each on average. These counts move charge from anions to cations, so they compare only between sites with like neighbours, and to about 0.03 electron. In our tests an imbalance of under 0.2 electron followed the gradient poorly.", "At Ca and Co, a coarser mesh of k-points may change the gradient by up to a quarter, or by 0.04 × 10²¹ V/m² where it is small.", "Where the asymmetry is near 1, Vzz's sign and axis say little."]}, "run_times": {"this_property": ["r²SCAN single point with electric field gradients, 2 runs (14 atoms, spin-polarised): 78 s (448 k-points) and 96 s (980 k-points) on 16 vCPUs (Intel Xeon).", "r²SCAN single point (14 atoms, 448 k-points, spin-polarised): 60 s on 16 vCPUs (Intel Xeon).", "Together these used 62 vCPU-minutes."]}}